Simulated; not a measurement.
{"formula": "C7H7NO5S", "space_group": "P-1", "property": "spin–orbit splittings at the band edges", "method": {"name": "r²SCAN with spin–orbit coupling", "program": "dft", "known_error": "In our tests on 11 semiconductors with no atom heavier than tellurium, r²SCAN's split-off energies were typically 5% under the measured ones (in Carrier and Wei, arXiv:cond-mat/0403409), while its gaps are usually too narrow, and its spin splittings have had only one test against measurement (Sakano et al., arXiv:1205.3005)."}, "notes": ["The bands, and so the gap, were made self-consistent with spin–orbit coupling, with no atom moved.", "The crystal has an inversion, which with time reversal keeps every level twofold, so no band's spins are split.", "Coordinates of k are in the reciprocal axes of the conventional cell.", "The remaining notes are on the crystal's structure and ground state.", "In a crystal of molecules, the gap in r²SCAN+rVV10 was typically 35 to 45% narrower than by G₀W₀ in our tests."], "values": {"r²SCAN_gap_without_the_coupling_eV": 2.93, "r²SCAN_gap_with_the_coupling_eV": 2.93, "valence_top_at": "zone-boundary point k = (0, 0.5, 0)", "conduction_bottom_at": "zone-boundary point k = (0, 0.5, 0)", "valence_spin_splitting_meV": 0, "valence_spin_splitting_coefficient_α_eV_Å": 0, "conduction_spin_splitting_meV": 0, "conduction_spin_splitting_coefficient_α_eV_Å": 0}, "structure": {"cell": {"a": 6.391, "b": 8.002, "c": 9.17, "alpha": 77.97, "beta": 72.13, "gamma": 70.62}, "sites": [["C", "2i", 0.1616, 0.2588, 0.2287], ["C", "2i", 0.1861, 0.1333, 0.1366], ["C", "2i", 0.2022, 0.4225, 0.1675], ["C", "2i", 0.2565, 0.1771, 0.9781], ["C", "2i", 0.2692, 0.4617, 0.0079], ["C", "2i", 0.2991, 0.3389, 0.9113], ["C", "2i", 0.3172, 0.799, 0.5756], ["H", "2i", 0.1562, 0.0057, 0.1864], ["H", "2i", 0.1795, 0.5179, 0.2433], ["H", "2i", 0.2614, 0.9422, 0.543], ["H", "2i", 0.2975, 0.5903, 0.9596], ["H", "2i", 0.2895, 0.7684, 0.7004], ["H", "2i", 0.3509, 0.3669, 0.7872], ["H", "2i", 0.4967, 0.742, 0.5174], ["O", "2i", 0.1029, 0.2127, 0.3886], ["O", "2i", 0.1517, 0.7633, 0.3578], ["O", "2i", 0.2205, 0.5102, 0.562], ["O", "2i", 0.2491, 0.9036, 0.938], ["O", "2i", 0.3565, 0.0838, 0.7382], ["N", "2i", 0.2887, 0.046, 0.8776], ["S", "2i", 0.1579, 0.6988, 0.5147]], "relaxed_in": "r²SCAN+rVV10", "starting_structure": "a measured one from the Crystallography Open Database"}, "ground_state": {"method": "r²SCAN+rVV10", "program": "dft", "energy_above_hull_meV_per_atom": 394, "magnetic_order": "none"}, "notes_on_the_results": {"notes": ["Without the coupling, neither edge is a threefold level that lies clear of the other bands, so no split-off energy is given."]}, "run_times": {"this_property": ["r²SCAN single point, 2 runs (42 atoms): 6 s (24 k-points) and 16 s (96 k-points) on 16 vCPUs (AMD EPYC).", "r²SCAN single point with band energies, 3 runs (42 atoms, 24 k-points): from 8 s (bands at 15 k-points) to 20 s (bands at 116 k-points) on 16 vCPUs (AMD EPYC), summing to 40 s.", "r²SCAN+SOC single point with band energies (42 atoms, 24 k-points, with a search for the band edges over many further k-points): 21 s on 16 vCPUs (AMD EPYC).", "Together these used 22 vCPU-minutes."]}}